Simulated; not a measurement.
{"material": "I4/mcm W₅Si₃(101) on P6₃/mmc Mo₂GaC(0001)", "family": "joints between two conductors", "design": {"substrate": "Mo2GaC", "film": "W5Si3", "fit": 1}, "method": "One abrupt interface between two stoichiometric slabs in vacuum, at 0 K, with the film strained to the substrate. Indices are on the axes of each space group's standard setting. Each crystal was relaxed beforehand in r²SCAN+rVV10 in VASP. The learned potential PET-MAD ranked its faces and endings, and with D3 chose the arrangement, and but for magnetic metals and some other magnets set the film's thinning and inner displacements and each slab's far face, which DFT holds as they are. r²SCAN+rVV10 in our DFT code (PAW, 480 eV, dipole correction) relaxed up to 6 Å on each side of the interface, and the same atoms of each slab alone, for up to three pairs of endings. The values are those of the pair with the highest work of separation less the cost of its two cuts, which is the potential's less what the bare slabs gain in DFT.", "check_against_measurements": {"summary": "The works were compared with published values for 30 pairs. The 6 pairs of solid elements, whose values rest on estimated surface energies, were 0.27 J/m² off (root mean square), but the 24 of a metal on a carbide, nitride or boride, mostly measured as liquid drops and then raised by 28% (the median by which the solid metals' calculated surface energies exceed their liquids' measured surface tensions), were 1.3 J/m² too high on average, and their differences hardly beat predicting none (1.15 against 1.26 J/m²). The work functions of 41 faces, nearly all of elements, were 0.31 eV off, and 0.11 eV too low on average. Works between other compounds, and the distance, are unchecked. About a fifth of the library was added after this comparison: most of its magnets, ordered alloys and semimetals, every crystal of over 24 atoms, and those with Pr, Nd or a noble gas.", "properties": {"work of separation": {"bar": "missed, with an error in a change of 1.18 J/m², against a bar of 0.45 and 1.44 for predicting no change", "least_change_taken_as_resolved": "1.45 J/m²"}, "contact potential": {"bar": "missed, with an error in a change of 0.41 eV, against a bar of 0.30 and 0.82 for predicting no change", "least_change_taken_as_resolved": "0.45 eV"}}}, "warnings": ["Nothing tests how far the two crystals would react in time, or whether this interface could be grown. Other faces, endings or oxygen contents can give very different values."], "substrate": {"formula": "Mo2GaC", "space_group": "P6_3/mmc", "lattice_lengths_A": [3.046, 3.046, 13.104], "face": "(0001)", "cells_in_the_ending": 1, "outer_planes_before_relaxing": "Mo, C at 1.2 Å, Mo at 2.3 Å", "on_the_relaxed_bare_face": "each element's outermost atom lies at a depth of 0.0 Å for Mo, 1.1 Å for C and 4.4 Å for Ga", "bare_work_function_eV": 4.76}, "film": {"formula": "W5Si3", "space_group": "I4/mcm", "lattice_lengths_A": [9.595, 9.595, 4.925], "face": "(101)", "cells_in_the_ending": 1, "outer_planes_before_relaxing": "W, WSi at 0.5 Å, W₂Si at 0.8 Å, Si at 1.1 Å", "on_the_relaxed_bare_face": "each element's outermost atom lies at a depth of 0.0 Å for W and 0.0 Å for Si", "note": "The lattice lengths are the unstrained crystal's, and the bare levels the strained film's.", "bare_work_function_eV": 4.82}, "fit": "2 cells of W₅Si₃(101) on 12 of Mo₂GaC(0001), with [010] along [1-210], in 96.4 Å² and 192 atoms; the film is strained by −2.2% and −4.8% in the plane and +3.6% along its normal", "values": {"work_of_separation_J_per_m2": 4.94, "shortest_distance_across_A": 2.46, "contact_potential_eV": 0.06}, "standard_errors": {}, "definitions": {"work_of_separation_J_per_m2": "The energy to part the interface into two relaxed slabs, with the film still strained.", "shortest_distance_across_A": "The shortest distance between an atom of the substrate and one of the film.", "contact_potential_eV": "The film's work function less the substrate's, on the bare faces that join."}, "search": ["the learned potential PET-MAD, with D3's dispersion, relaxed 96 placings of 6 pairs of endings, and has a work of separation of 5.56 J/m² for this one", "Mo₂GaC ends, before relaxing and in one cell of its face, in Mo, C at 1.2 Å, Mo at 2.3 Å", "W₅Si₃ ends, before relaxing and in one cell of its face, in W, WSi at 0.5 Å, W₂Si at 0.8 Å, Si at 1.1 Å"], "other_endings": ["in the same DFT with W₅Si₃ ending in WSi, W₂Si at 0.4 Å, Si at 0.7 Å, W at 1.1 Å, which ranks 0.22 J/m² behind: contact potential −0.05 eV and work of separation 5.03 J/m², with a bare work function of 4.71 eV for W₅Si₃ and Si–Mo nearest across (its joined cell's furthest atom, of Si, moved 0.59 Å)", "in the same DFT with W₅Si₃ ending in W, W at 0.7 Å, WSi at 1.2 Å, W₂Si at 1.5 Å, which ranks 0.50 J/m² behind: contact potential −0.41 eV and work of separation 4.79 J/m², with a bare work function of 4.35 eV for W₅Si₃ and W–C nearest across (its joined cell's furthest atom, of Mo, moved 0.63 Å)"], "bonding": "shortest distance across 2.46 Å (W–Mo, the film's atom first); contacts within 1.17 times their covalent radii and 0.7 Å of both atoms' shortest: W–Mo 23.9 per nm² at 2.46–3.53 Å, Si–Mo 12.4 per nm² at 2.50–2.95 Å", "structure": {"cell_A": [[-4.569, -7.914, 0.0], [9.138, -5.276, 0.0], [0.0, 0.0, 38.4]], "symbols": "Ga Mo C Mo Ga Mo C Mo Ga Mo C Mo Ga Mo C Mo Ga Mo C Mo Ga Mo C Mo Ga Mo C Mo Ga Mo C Mo Ga Mo C Mo Ga Mo C Mo Ga Mo C Mo Ga Mo C Mo Ga Mo C Mo Ga Mo C Mo Ga Mo C Mo Ga Mo C Mo Ga Mo C Mo Ga Mo C Mo Ga Mo C Mo Ga Mo C Mo Ga Mo C Mo Ga Mo C Mo Ga Mo C Mo Ga Mo C Mo W Si W W Si W Si W W Si W W Si W Si W W Si W W Si W Si W W Si W W Si W Si W W Si W W Si W Si W W Si W W Si W Si W W Si W W Si W Si W W Si W W Si W Si W W Si W W Si W Si W W Si W W Si W Si W W Si W W Si W Si W W Si W W Si W Si W", "substrate_atoms": 96, "positions_from_the_learned_potential_A": [[-1.52, -6.15, 6.63], [0.0, -7.03, 8.71], [-1.52, -7.91, 9.88], [-1.52, -6.15, 11.06], [-0.0, -7.03, 13.15], [-1.49, -6.2, 15.28], [-1.48, -7.93, 16.52], [0.08, -7.08, 17.74], [6.09, -8.79, 6.63], [-1.52, -4.39, 8.71], [6.09, -10.55, 9.88], [6.09, -8.79, 11.06], [-1.52, -4.4, 13.15], [6.07, -8.84, 15.21], [-3.05, -5.28, 16.42], [-1.52, -4.37, 17.53], [3.05, -8.79, 6.63], [4.57, -9.67, 8.71], [3.05, -10.55, 9.88], [3.05, -8.79, 11.06], [4.57, -9.67, 13.15], [3.03, -8.88, 15.26], [3.02, -10.7, 16.55], [4.52, -9.7, 17.57], [1.53, -6.15, 6.63], [3.05, -7.03, 8.71], [1.52, -7.91, 9.88], [1.52, -6.15, 11.06], [3.05, -7.03, 13.15], [1.48, -6.15, 15.24], [1.53, -7.92, 16.43], [3.12, -6.95, 17.38], [0.0, -3.51, 6.63], [1.53, -4.39, 8.71], [-0.0, -5.27, 9.88], [0.0, -3.51, 11.06], [1.52, -4.4, 13.15], [0.03, -3.56, 15.24], [0.01, -5.31, 16.52], [1.56, -4.36, 17.6], [7.62, -6.15, 6.63], [0.0, -1.75, 8.71], [7.62, -7.91, 9.88], [7.62, -6.15, 11.06], [-0.0, -1.76, 13.15], [7.59, -6.14, 15.25], [7.6, -7.94, 16.31], [-0.05, -1.82, 17.53], [4.57, -6.15, 6.63], [6.09, -7.03, 8.71], [4.57, -7.91, 9.88], [4.57, -6.15, 11.06], [6.09, -7.03, 13.15], [4.64, -6.09, 15.2], [4.58, -7.94, 16.32], [6.1, -7.11, 17.56], [3.05, -3.51, 6.63], [4.57, -4.39, 8.71], [3.05, -5.27, 9.88], [3.05, -3.51, 11.06], [4.57, -4.4, 13.15], [3.08, -3.43, 15.28], [3.04, -5.21, 16.3], [4.58, -4.44, 17.55], [-3.04, -8.79, 6.63], [-1.52, -9.67, 8.71], [1.52, -2.63, 9.88], [-3.04, -8.79, 11.06], [-1.52, -9.67, 13.15], [-3.04, -8.79, 15.27], [1.57, -2.61, 16.47], [-1.56, -9.54, 17.85], [4.57, -11.43, 6.63], [-3.04, -7.03, 8.71], [4.57, -13.19, 9.88], [4.57, -11.43, 11.06], [-3.05, -7.03, 13.15], [4.53, -11.45, 15.25], [9.04, -5.27, 16.46], [-3.11, -7.06, 17.53], [1.53, -11.43, 6.63], [3.05, -12.3, 8.71], [6.09, -5.27, 9.88], [1.52, -11.43, 11.06], [3.05, -12.31, 13.15], [1.52, -11.41, 15.3], [6.19, -5.24, 16.51], [7.61, -4.49, 17.97], [0.0, -8.79, 6.63], [1.53, -9.67, 8.71], [-0.0, -10.55, 9.88], [0.0, -8.79, 11.06], [1.52, -9.67, 13.15], [0.01, -8.81, 15.32], [-0.02, -10.51, 16.58], [1.56, -9.66, 17.71], [7.08, -5.32, 31.77], [1.79, -2.7, 31.64], [4.8, -6.88, 31.31], [2.38, -5.1, 31.41], [7.14, -7.79, 31.7], [-0.25, -4.18, 30.96], [-2.12, -5.71, 31.66], [0.03, -1.23, 30.58], [6.07, -9.35, 29.92], [3.4, -12.49, 29.36], [6.37, -6.37, 29.27], [3.58, -5.46, 29.2], [-1.06, -2.87, 29.03], [1.41, -3.48, 28.92], [4.46, -7.8, 28.74], [-1.01, -5.24, 28.26], [-0.07, -1.04, 27.66], [5.85, -10.33, 27.28], [6.63, -8.06, 26.97], [4.49, -6.04, 26.88], [-0.08, -3.41, 26.83], [1.68, -5.19, 26.72], [6.95, -5.68, 26.45], [1.98, -2.24, 26.07], [-1.18, -5.12, 25.38], [-3.87, -8.28, 24.99], [-0.9, -2.17, 24.71], [5.44, -6.6, 24.57], [0.88, -3.95, 24.6], [5.58, -11.17, 24.49], [6.36, -8.91, 24.16], [7.73, -5.0, 23.82], [1.79, -2.13, 23.13], [-1.37, -6.15, 22.7], [-0.6, -3.86, 22.49], [6.31, -7.2, 22.2], [1.8, -4.48, 22.32], [-3.3, -7.58, 22.22], [-0.38, -1.47, 22.04], [6.12, -9.91, 21.61], [7.57, -4.8, 20.9], [5.17, -8.4, 19.77], [1.05, -3.3, 20.06], [7.54, -7.55, 19.88], [2.89, -4.94, 19.73], [5.19, -5.88, 19.93], [-1.03, -4.7, 19.96], [0.55, -0.64, 19.72], [0.22, -6.64, 31.77], [4.07, -9.3, 31.64], [-2.05, -8.2, 31.31], [4.66, -11.7, 31.41], [0.28, -9.11, 31.7], [2.04, -10.77, 30.96], [4.73, -4.39, 31.66], [2.31, -7.83, 30.58], [3.79, -2.75, 29.92], [1.11, -5.89, 29.36], [-0.49, -7.69, 29.27], [-3.27, -6.78, 29.2], [1.23, -9.46, 29.03], [3.7, -10.07, 28.92], [-2.39, -9.12, 28.74], [5.84, -3.92, 28.26], [2.21, -7.63, 27.66], [3.56, -3.73, 27.28], [-0.22, -9.38, 26.97], [-2.36, -7.36, 26.88], [2.2, -10.0, 26.83], [3.96, -11.78, 26.72], [0.1, -7.0, 26.45], [4.26, -8.84, 26.07], [5.67, -3.81, 25.38], [2.99, -6.96, 24.99], [1.39, -8.76, 24.75], [-1.43, -7.91, 24.6], [3.16, -10.54, 24.61], [3.3, -4.58, 24.47], [-0.51, -10.22, 24.2], [0.87, -6.31, 23.82], [4.07, -8.71, 23.14], [5.52, -4.89, 22.68], [1.64, -10.49, 22.54], [-0.48, -8.46, 22.34], [4.1, -11.09, 22.38], [3.54, -6.26, 22.25], [1.93, -8.1, 22.06], [3.86, -3.4, 21.63], [0.75, -6.18, 20.87], [-1.88, -9.46, 20.51], [3.22, -9.98, 20.27], [0.5, -8.96, 20.01], [5.13, -11.33, 19.66], [-1.68, -7.06, 19.97], [5.72, -3.45, 19.71], [2.79, -7.48, 19.76]], "relaxed_positions_A": [[-1.52, -6.15, 6.63], [0.0, -7.03, 8.71], [-1.52, -7.91, 9.88], [-1.52, -6.15, 11.06], [0.0, -7.03, 13.15], [-1.5, -6.2, 15.27], [-1.47, -7.95, 16.5], [0.05, -7.05, 17.73], [6.09, -8.79, 6.63], [-1.52, -4.39, 8.71], [6.09, -10.55, 9.88], [6.09, -8.79, 11.06], [-1.52, -4.4, 13.15], [6.06, -8.81, 15.19], [-3.06, -5.26, 16.41], [-1.52, -4.37, 17.51], [3.05, -8.79, 6.63], [4.57, -9.67, 8.71], [3.05, -10.55, 9.88], [3.05, -8.79, 11.06], [4.57, -9.67, 13.15], [3.03, -8.85, 15.24], [3.03, -10.64, 16.5], [4.51, -9.68, 17.59], [1.53, -6.15, 6.63], [3.05, -7.03, 8.71], [1.52, -7.91, 9.88], [1.52, -6.15, 11.06], [3.05, -7.03, 13.15], [1.46, -6.14, 15.22], [1.51, -7.91, 16.42], [3.09, -6.96, 17.35], [0.0, -3.51, 6.63], [1.53, -4.39, 8.71], [-0.0, -5.27, 9.88], [0.0, -3.51, 11.06], [1.52, -4.4, 13.15], [0.0, -3.53, 15.22], [0.0, -5.28, 16.47], [1.53, -4.33, 17.6], [7.62, -6.15, 6.63], [0.0, -1.75, 8.71], [7.62, -7.91, 9.88], [7.62, -6.15, 11.06], [0.0, -1.76, 13.15], [7.61, -6.11, 15.25], [7.57, -7.93, 16.3], [-0.07, -1.81, 17.53], [4.57, -6.15, 6.63], [6.09, -7.03, 8.71], [4.57, -7.91, 9.88], [4.57, -6.15, 11.06], [6.09, -7.03, 13.15], [4.63, -6.08, 15.2], [4.58, -7.93, 16.34], [6.1, -7.12, 17.58], [3.05, -3.51, 6.63], [4.57, -4.39, 8.71], [3.05, -5.27, 9.88], [3.05, -3.51, 11.06], [4.57, -4.4, 13.15], [3.06, -3.44, 15.28], [3.02, -5.2, 16.3], [4.57, -4.42, 17.55], [-3.04, -8.79, 6.63], [-1.52, -9.67, 8.71], [1.52, -2.63, 9.88], [-3.04, -8.79, 11.06], [-1.52, -9.67, 13.15], [-3.03, -8.8, 15.27], [1.55, -2.62, 16.47], [-1.53, -9.55, 17.82], [4.57, -11.43, 6.63], [-3.04, -7.03, 8.71], [4.57, -13.19, 9.88], [4.57, -11.43, 11.06], [-3.05, -7.03, 13.15], [4.54, -11.43, 15.26], [9.08, -5.27, 16.45], [-3.08, -7.03, 17.54], [1.53, -11.43, 6.63], [3.05, -12.3, 8.71], [6.09, -5.27, 9.88], [1.52, -11.43, 11.06], [3.05, -12.31, 13.15], [1.53, -11.41, 15.3], [6.15, -5.26, 16.51], [7.62, -4.47, 17.86], [0.0, -8.79, 6.63], [1.53, -9.67, 8.71], [-0.0, -10.55, 9.88], [0.0, -8.79, 11.06], [1.52, -9.67, 13.15], [-0.01, -8.8, 15.3], [0.0, -10.51, 16.55], [1.57, -9.66, 17.7], [7.1, -5.34, 31.83], [1.81, -2.73, 31.7], [4.82, -6.9, 31.37], [2.4, -5.12, 31.46], [7.16, -7.81, 31.75], [-0.23, -4.2, 31.02], [-2.1, -5.73, 31.72], [0.05, -1.26, 30.63], [6.09, -9.37, 29.98], [3.42, -12.51, 29.42], [6.39, -6.39, 29.32], [3.6, -5.48, 29.26], [-1.04, -2.89, 29.09], [1.43, -3.5, 28.98], [4.48, -7.83, 28.8], [-0.99, -5.26, 28.32], [-0.05, -1.06, 27.72], [5.87, -10.35, 27.34], [6.65, -8.08, 27.02], [4.51, -6.07, 26.93], [-0.06, -3.43, 26.89], [1.7, -5.21, 26.78], [6.97, -5.71, 26.51], [2.0, -2.27, 26.13], [-1.16, -5.15, 25.44], [-3.85, -8.3, 25.05], [-0.89, -2.19, 24.77], [5.47, -6.63, 24.61], [0.88, -3.96, 24.63], [5.58, -11.19, 24.55], [6.4, -8.94, 24.18], [7.74, -5.02, 23.86], [1.8, -2.13, 23.18], [-1.36, -6.16, 22.73], [-0.6, -3.86, 22.51], [6.32, -7.21, 22.23], [1.8, -4.5, 22.35], [-3.3, -7.57, 22.25], [-0.36, -1.49, 22.04], [6.11, -9.91, 21.66], [7.58, -4.8, 20.91], [5.17, -8.38, 19.79], [1.05, -3.31, 20.12], [7.53, -7.58, 19.88], [2.88, -4.92, 19.73], [5.17, -5.84, 19.99], [-1.03, -4.71, 19.94], [0.54, -0.67, 19.73], [0.24, -6.66, 31.83], [4.09, -9.32, 31.7], [-2.03, -8.22, 31.37], [4.68, -11.72, 31.46], [0.3, -9.13, 31.75], [2.06, -10.8, 31.02], [4.75, -4.41, 31.72], [2.33, -7.85, 30.63], [3.81, -2.78, 29.98], [1.13, -5.92, 29.42], [-0.47, -7.71, 29.32], [-3.25, -6.8, 29.26], [1.25, -9.49, 29.09], [3.72, -10.1, 28.98], [-2.37, -9.14, 28.8], [5.86, -3.95, 28.32], [2.23, -7.66, 27.72], [3.59, -3.76, 27.34], [-0.2, -9.4, 27.02], [-2.34, -7.38, 26.93], [2.22, -10.03, 26.89], [3.98, -11.81, 26.78], [0.12, -7.03, 26.51], [4.28, -8.86, 26.13], [5.69, -3.83, 25.44], [3.01, -6.98, 25.05], [1.4, -8.78, 24.77], [-1.41, -7.93, 24.63], [3.17, -10.56, 24.65], [3.29, -4.59, 24.55], [-0.48, -10.25, 24.21], [0.88, -6.32, 23.86], [4.1, -8.73, 23.24], [5.53, -4.9, 22.7], [1.65, -10.49, 22.58], [-0.46, -8.47, 22.34], [4.1, -11.08, 22.4], [3.55, -6.26, 22.33], [1.99, -8.12, 22.05], [3.87, -3.41, 21.69], [0.76, -6.19, 20.9], [-1.85, -9.49, 20.48], [3.23, -9.96, 20.28], [0.53, -8.96, 20.01], [5.12, -11.35, 19.68], [-1.68, -7.07, 19.99], [5.73, -3.43, 19.71], [2.81, -7.43, 19.75]], "largest_force_eV_per_A": 0.075}, "run_times": ["structure search with the learned potential PET-MAD and D3 (192 atoms): 995 s on 16 vCPUs (AMD EPYC).", "r²SCAN+rVV10 relaxation of a slab in our DFT code, 7 runs (96 to 192 atoms): 94 to 1,163 s each on 16 vCPUs (AMD EPYC, Intel Xeon).", "r²SCAN+rVV10 single point of a slab in our DFT code, 3 runs (192 atoms): 392 to 567 s each on 60 vCPUs (Intel Xeon).", "r²SCAN+rVV10 single point of a slab in our DFT code, 4 runs (96 atoms): 85 to 171 s each on 16 vCPUs (AMD EPYC, Intel Xeon)."]}